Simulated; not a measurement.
{"formula": "Sr2RhPdSn4", "space_group": "Amm2", "property": "optical response and colour of a metal", "method": {"name": "r²SCAN", "program": "dft", "known_error": "In our tests on 21 metals, its reflectance near 633 nm missed the measured one by 4 percentage points in the median, but by 19 to 28 in copper, TiN and AuAl₂, and in an earlier test by 38 in VN."}, "notes": ["The spectrum is that of independent particles, without local fields or spin–orbit coupling. The free electrons' damping isn't calculated, but taken as 0.1 eV. The transitions between bands are smeared by 0.1 eV, and their lifetimes, which would smooth peaks and dips, are left out.", "A reflectance is a flat surface's at normal incidence, and the colour is that of its mirror reflection in daylight. They and ε are means over polarisations. The film is free-standing and has that mean ε, and the sunlight is AM1.5G. The sphere is far smaller than the wavelength, and a value for a range is a mean over photon energy.", "The lowest plasmon is taken as the first energy at which ε₁ rises through zero with an ε₂ under 2, or under 5 if that zero is sharp. The strongest peak of energy loss can lie far higher. Over 8 eV ε₁ often grazes zero, so the plasmon can be many eV wide, and another zero could have counted. Its energy hasn't been tested against measurement."], "structure": {"cell": {"a": 7.659, "b": 4.397, "c": 11.861}, "sites": [["Sr", "2a", 0, 0, 0], ["Sr", "2b", 0.5, 0, 0.1171], ["Rh", "2a", 0, 0, 0.2711], ["Pd", "2b", 0.5, 0, 0.8443], ["Sn", "4c", 0.1967, 0, 0.7146], ["Sn", "4c", 0.2966, 0, 0.4015]], "relaxed_in": "r²SCAN", "starting_structure": "a calculated one from the Open Quantum Materials Database"}, "values": {"unscreened_plasma_energy_of_free_electrons_eV": 4.5, "least_unscreened_plasma_energy_over_polarisations_eV": 3.84, "polarisation_of_plasmon_and_onset": "along a", "lowest_plasmon_eV": 12.75, "interband_onset_eV": null, "reflectance_percent": {"450 nm": 44, "550 nm": 41, "633 nm": 43, "650 nm": 44}, "permittivity_at_633_nm": {"ε1": 1.1, "ε2": 12}, "interband_ε2": {"0.5 eV": 44, "0.75 eV": 24, "1 eV": 23, "1.25 eV": 16, "1.5 eV": 12, "2 eV": 11, "3 eV": 12, "5 eV": 6.4}, "colour_CIELAB": {"L*": 71, "a*": 2, "b*": -2, "C*": 2}, "sunlight_absorbed_by_an_opaque_piece_percent": 46, "daylight_through_a_10_nm_film_percent": 36, "width_of_hyperbolic_range_eV": 0.0, "absorption_of_a_small_sphere_in_water_um2_per_um3": {"400 to 700 nm": 18, "700 to 1350 nm": 9.3}, "mean_interband_ε2_from_800_to_2500_nm": 22}, "ground_state": {"method": "r²SCAN", "program": "dft", "energy_above_hull_meV_per_atom": 5, "magnetic_order": "none"}, "notes_on_the_results": {"notes": ["The free electrons' plasma energy is 4.50 eV (5.0 along a, 4.6 along b and 3.8 along c). The plasmon is given for light polarised along a, where the crystal conducts best. That polarisation's ε₁ first rises through zero at 1.74 eV, but with an ε₂ of 12 that is too damped to count as a plasmon. The lowest zero that is sharp, or has little loss, is the plasmon at 12.75 eV.", "For light polarised along a, the ε₂ of the transitions between bands is already over 1 at 0.3 eV, the lowest energy that is looked at, so no onset is given. A clear window, in which it stays under 1 just above the plasmon, is looked for only where the plasmon lies under 5 eV.", "At 633 nm, depending on the polarisation, it reflects 42% along a, 44% along b and 45% along c, a contrast of 3 points.", "The absorption of a small sphere of it in water has no strong, clear peak between 0.5 and 5 eV, but rises to 77 μm² per μm³ by 5 eV. The sphere's plasmon needs ε₁ near −3.5 and a small ε₂.", "From 3.79 eV to 4.35 eV, ε₁ is negative for one polarisation and positive for another, and that is the widest of several such stretches. But to count as hyperbolic it has to be larger in size than ε₂ in both, and no such range is 0.05 eV wide. Within that stretch it comes nearest at 4.20 eV, where ε is −3.2 + 8.1i along a, 0.26 + 9.3i along b and 0.00 + 7.2i along c."]}, "run_times": {"this_property": ["r²SCAN single point with independent-particle optics (8 atoms, 288 k-points, 76 empty bands, k·p interpolation between the k-points): 37 min on 4 vCPUs (AMD EPYC)."]}}